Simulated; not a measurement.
{"formula": "RbNa2I3", "space_group": "Immm", "property": "electric field gradients and quadrupole couplings", "method": {"name": "r²SCAN+rVV10", "program": "dft", "known_error": "In our tests on 74 crystals, 83 quadrupole couplings of various elements lay typically 10% from the measured ones, and within 25% four times in five, though small ones can be far off."}, "notes": ["The gradients are for atoms at rest. Vzz is the tensor's principal value of largest size. A coupling is the size of eQVzz/h, for the isotope's tabulated quadrupole moment Q (Stone, IAEA, INDC(NDS)-0833, 2021). A site's number counts its element's sites in the structure's order.", "Spin–orbit coupling is left out, which can move the gradients at and beside I. In our tests it moved some heavy elements' by next to nothing, and Bi's in Bi₂Se₃ by over half.", "The remaining notes are on the crystal's structure and ground state.", "The gap of a halide in r²SCAN+rVV10 is typically 25 to 35% too narrow, by our tests.", "With spin–orbit coupling a gap in r²SCAN+rVV10 is usually too narrow, so it needn't be nearer the real one than the gap without."], "caution": "Some of these results are doubtful; see the notes after them.", "values": {"sites": {"Rb": {"Vzz_1e21_V_per_m2": 0.174, "asymmetry": 0.86, "isotope": "87Rb", "quadrupole_coupling_size_MHz": 0.562, "highest_NQR_line_MHz": 0.314}, "Na": {"Vzz_1e21_V_per_m2": 0.49, "asymmetry": 0.5, "isotope": "23Na", "quadrupole_coupling_size_MHz": 1.24, "highest_NQR_line_MHz": 0.644}, "I1": {"Vzz_1e21_V_per_m2": 6.33, "asymmetry": 0.13, "Vzz_axis": "along c (towards a neighbouring Na)", "isotope": "127I", "quadrupole_coupling_size_MHz": 105, "highest_NQR_line_MHz": 31.5}, "I2": {"Vzz_1e21_V_per_m2": -0.91, "asymmetry": 0.63, "Vzz_axis": "along a", "isotope": "127I", "quadrupole_coupling_size_MHz": 15.1, "highest_NQR_line_MHz": 4.24}}}, "structure": {"cell": {"a": 4.638, "b": 6.285, "c": 16.276}, "sites": [["Rb", "2a", 0, 0, 0], ["Na", "4i", 0, 0, 0.3116], ["I", "2c", 0.5, 0.5, 0], ["I", "4j", 0.5, 0, 0.1844]], "relaxed_in": "r²SCAN+rVV10", "starting_structure": "a calculated one, made by putting other elements into a structure from the Materials Project or the Crystallography Open Database and relaxing it with the learned potential PET-OMat"}, "ground_state": {"method": "r²SCAN+rVV10", "program": "dft", "energy_above_hull_meV_per_atom": 43, "magnetic_order": "none"}, "notes_on_the_results": {"notes": ["By Löwdin's projections, I1's p orbital along the axis of Vzz holds 1.88 electrons, and the two across it 1.93 each on average; I2's p orbital along the axis of Vzz holds 1.91 electrons, and the two across it 1.90 each on average. These counts move charge from anions to cations, so they compare only between sites with like neighbours, and to about 0.03 electron. In our tests an imbalance of under 0.2 electron followed the gradient poorly.", "Where the asymmetry is near 1, Vzz's sign and axis say little."]}, "run_times": {"this_property": ["r²SCAN+rVV10 single point with electric field gradients (6 atoms, 200 k-points): 20 s on 4 vCPUs (Intel Xeon).", "r²SCAN+rVV10 single point (6 atoms, 200 k-points): 26 s on 4 vCPUs (Intel Xeon).", "Together these used 3.1 vCPU-minutes."]}}